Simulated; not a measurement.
{"material": "amorphous Si₅₀Mg₄₀Li₁₀ oxide", "family": "silicate glasses and oxynitrides", "design": {"base": "Si", "second": "Li", "second_percent": 10, "third": "Mg", "third_percent": 40, "fourth": null, "fourth_percent": 0, "nitrogen": 0}, "nominal_atomic_percent": {"Li": 4.08, "Mg": 16.33, "O": 59.18, "Si": 20.41}, "method": "One cell of this glass, which learned potentials quenched from the melt and DFT then relaxed. One cell's values scatter about the glass's. Springs kept the hot anions from pairing. So fast a quench leaves more disorder than a real glass has, and the composition may really crystallise or unmix. VASP then calculated the cells in r²SCAN+rVV10 at one k-point, without spin. A cell counts as relaxed if no force is over 0.15 eV/Å. A learned potential proposes how the ions follow a strain or a field, and directions in which it slides are pinned. That can leave one cell's modulus a fifth too high. The moduli are Voigt's averages, an upper bound. Neighbours are counted within 1.32 times the cation's usual distance to its three nearest anions, and their means are over the cations. The mean bond length averages each kind of bond's median. The formation energy is from the elements' crystals and molecules, whose runs had their own cutoff and k-meshes, with no correction. The electrons' responses are plain r²SCAN's. The spectrum is of independent electrons on a finer mesh, with the empty bands raised by HSE06's shift. Tauc's line is fitted where α is 30,000 to 200,000 per cm, and no gap is given where it ends well below the cells' lowest transitions. The index is at 633 nm, from ε∞ in a finite field, with that spectrum's dispersion.", "check_against_measurements": {"summary": "Against measurements on dense films and bulk glasses of oxides and oxynitrides, this method's mean error, and its root-mean-square error in a change, were: density 1% low and 5% (45 cases); Young's modulus 18% low and 21% (29 cases); index 1% high and 3% (34 cases); dielectric constant κ 3% low and 37% (76 cases); Tauc gap 13% low and 23% (31 cases, and 1 with no value). Over amorphous materials of all sorts, they were 1% high and 2% for 50 bond lengths, and 1% high and 13% for 53 coordination numbers. No formation energy or thermal conductivity was compared.", "properties": {"density": {"bar": "met", "least_change_taken_as_resolved": "12%"}, "Young's modulus": {"bar": "missed, with an error in a change of 21% (23% among films), against a bar of 11% and 64% for predicting no change", "least_change_taken_as_resolved": "26%"}, "refractive index": {"bar": "missed, with an error in a change of 4.1% among films, against a bar of 3.5% and 19% for predicting no change", "least_change_taken_as_resolved": "7%"}, "dielectric constant κ": {"bar": "missed, with an error in a change of 37% (45% among films), against a bar of 15% and 90% for predicting no change", "least_change_taken_as_resolved": "45%"}, "Tauc gap": {"bar": "missed, with an error in a change of 23%, against a bar of 9% and 39% for predicting no change", "least_change_taken_as_resolved": "26%"}, "mean bond length": {"bar": "missed, with an error in a change of 2.7% among films, against a bar of 2% and 22% for predicting no change", "least_change_taken_as_resolved": "4%"}, "mean coordination number": {"bar": "missed, with an error in a change of 13% (15% among films), against a bar of 10% and 69% for predicting no change", "least_change_taken_as_resolved": "17%"}}}, "atoms_in_the_cell": {"Li": 4, "Mg": 16, "O": 58, "Si": 20}, "density_g_per_cm3": 2.614, "youngs_modulus_gpa": 74.135, "mean_coordination": 4.25, "mean_bond_length_angstrom": 1.834, "formation_energy_ev_per_atom": -2.929, "static_dielectric_constant": 8.285, "refractive_index": 1.565, "tauc_gap_ev": 6.029, "bulk_modulus_gpa": 51.166, "shear_modulus_gpa": 29.454, "electronic_dielectric_constant": 2.418, "hse06_gap_between_levels_at_gamma_ev": 5.294, "failures": [], "structure_from_the_learned_potential": {"cubic_cell_side_angstrom": 10.673, "positions_angstrom": {"Li": [[8.451, 2.803, 0.178], [9.437, 5.787, 7.552], [6.122, 6.212, 10.639], [4.13, 9.48, 9.873]], "Mg": [[0.159, 1.507, 6.388], [4.679, 2.616, 3.656], [4.554, 10.578, 5.196], [2.691, 1.078, 8.697], [3.667, 5.883, 7.066], [8.24, 8.008, 9.426], [4.094, 4.257, 1.534], [2.077, 0.87, 3.328], [1.148, 7.419, 9.215], [7.625, 9.509, 4.334], [8.202, 7.094, 2.069], [8.198, 2.841, 8.054], [2.913, 7.951, 4.341], [5.006, 3.336, 8.929], [9.274, 1.585, 2.945], [0.256, 8.895, 2.368]], "O": [[3.235, 9.964, 8.25], [8.33, 0.816, 4.545], [5.762, 3.547, 2.221], [7.303, 5.072, 3.742], [6.647, 6.302, 6.191], [7.434, 1.189, 7.028], [7.939, 7.534, 4.078], [3.566, 8.946, 5.869], [6.277, 9.494, 2.904], [7.547, 3.226, 5.582], [4.25, 8.704, 1.017], [1.771, 2.004, 7.234], [9.64, 3.506, 4.06], [3.638, 4.357, 3.474], [9.988, 7.795, 8.279], [10.169, 7.2, 1.788], [7.369, 5.521, 1.23], [9.013, 5.51, 5.628], [9.614, 9.978, 10.244], [4.312, 5.995, 0.693], [3.47, 1.913, 2.227], [5.375, 0.918, 0.612], [8.121, 9.345, 7.885], [9.25, 10.112, 2.294], [5.179, 5.068, 8.03], [2.895, 6.262, 5.273], [6.7, 2.469, 9.526], [10.228, 0.029, 7.828], [3.885, 3.011, 10.552], [8.298, 3.083, 1.976], [0.697, 0.319, 4.909], [3.711, 9.999, 3.421], [4.205, 2.077, 7.681], [1.634, 8.897, 10.305], [9.626, 9.146, 5.77], [3.279, 1.62, 5.059], [1.268, 4.217, 4.551], [3.282, 4.016, 6.157], [0.592, 2.181, 2.791], [7.862, 8.48, 0.62], [2.084, 6.982, 1.809], [0.728, 5.981, 10.379], [6.205, 10.571, 8.963], [6.761, 6.949, 8.89], [2.719, 7.355, 7.962], [7.743, 0.596, 0.471], [1.021, 8.496, 4.11], [7.884, 4.765, 8.039], [1.152, 9.046, 6.762], [4.335, 7.515, 3.021], [9.796, 3.122, 6.71], [9.34, 1.97, 9.386], [1.35, 10.388, 1.794], [0.538, 4.783, 2.096], [6.246, 9.808, 6.122], [0.964, 0.801, 9.912], [5.782, 1.481, 4.786], [3.138, 0.437, 10.636]], "Si": [[10.121, 0.612, 9.383], [9.716, 9.151, 7.409], [3.679, 7.19, 1.509], [9.051, 3.873, 5.508], [1.693, 10.338, 0.25], [2.777, 4.766, 4.736], [6.645, 5.769, 7.797], [7.234, 1.634, 5.393], [0.664, 6.195, 1.271], [6.89, 10.356, 7.467], [2.769, 8.831, 7.247], [8.547, 9.917, 0.861], [3.15, 2.391, 6.48], [7.645, 6.176, 4.885], [0.408, 3.687, 3.274], [7.21, 4.259, 2.257], [4.787, 9.128, 2.593], [3.945, 1.641, 0.743], [6.516, 1.006, 10.171], [0.528, 9.448, 5.276]]}}, "structure_relaxed_by_dft": {"cubic_cell_side_angstrom": 10.659, "positions_angstrom": {"Li": [[8.464, 2.895, 0.159], [9.464, 5.749, 7.567], [6.119, 6.226, 10.614], [4.181, 9.499, 9.835]], "Mg": [[0.15, 1.513, 6.379], [4.674, 2.604, 3.646], [4.544, 10.559, 5.2], [2.678, 1.092, 8.693], [3.667, 5.895, 7.044], [8.239, 7.997, 9.413], [4.082, 4.254, 1.527], [2.071, 0.872, 3.331], [1.143, 7.398, 9.212], [7.641, 9.501, 4.323], [8.188, 7.074, 2.066], [8.186, 2.84, 8.057], [2.911, 7.95, 4.316], [4.999, 3.334, 8.912], [9.255, 1.563, 2.931], [0.26, 8.881, 2.354]], "O": [[3.215, 9.963, 8.236], [8.321, 0.816, 4.543], [5.748, 3.536, 2.215], [7.283, 5.065, 3.732], [6.627, 6.295, 6.177], [7.426, 1.186, 7.023], [7.925, 7.529, 4.062], [3.548, 8.933, 5.858], [6.29, 9.495, 2.89], [7.523, 3.227, 5.576], [4.257, 8.703, 1.004], [1.762, 2.012, 7.226], [9.623, 3.496, 4.061], [3.634, 4.35, 3.463], [9.978, 7.772, 8.27], [10.153, 7.187, 1.784], [7.367, 5.501, 1.212], [8.998, 5.513, 5.617], [9.598, 9.956, 10.24], [4.315, 5.99, 0.679], [3.457, 1.901, 2.232], [5.374, 0.924, 0.626], [8.12, 9.336, 7.879], [9.239, 10.077, 2.306], [5.167, 5.065, 8.018], [2.878, 6.262, 5.252], [6.694, 2.477, 9.521], [10.218, 0.031, 7.82], [3.879, 3.007, 10.537], [8.29, 3.073, 1.977], [0.69, 0.324, 4.897], [3.71, 9.974, 3.422], [4.206, 2.066, 7.667], [1.622, 8.868, 10.313], [9.597, 9.139, 5.753], [3.266, 1.617, 5.047], [1.269, 4.184, 4.55], [3.29, 4.015, 6.145], [0.58, 2.168, 2.773], [7.842, 8.452, 0.62], [2.089, 6.964, 1.816], [0.728, 5.954, 10.366], [6.197, 10.558, 8.969], [6.749, 6.96, 8.87], [2.7, 7.344, 7.947], [7.738, 0.589, 0.487], [1.018, 8.48, 4.097], [7.873, 4.761, 8.035], [1.128, 9.033, 6.748], [4.35, 7.505, 3.006], [9.773, 3.126, 6.715], [9.323, 1.967, 9.384], [1.358, 10.374, 1.803], [0.538, 4.778, 2.106], [6.223, 9.793, 6.125], [0.965, 0.791, 9.905], [5.766, 1.471, 4.787], [3.143, 0.43, 10.619]], "Si": [[10.105, 0.607, 9.377], [9.716, 9.135, 7.396], [3.682, 7.187, 1.496], [9.029, 3.873, 5.506], [1.701, 10.316, 0.257], [2.771, 4.758, 4.727], [6.633, 5.769, 7.785], [7.22, 1.632, 5.39], [0.667, 6.181, 1.274], [6.879, 10.337, 7.468], [2.748, 8.823, 7.237], [8.527, 9.89, 0.872], [3.145, 2.39, 6.471], [7.631, 6.172, 4.872], [0.401, 3.672, 3.271], [7.197, 4.247, 2.253], [4.797, 9.124, 2.582], [3.937, 1.637, 0.747], [6.518, 1.013, 10.173], [0.513, 9.436, 5.256]]}}, "run_times": ["melt and quench on the learned potential PET-MAD-S 1.6 (with VASP's single points, to correct its pressure), 6 runs (98 atoms): 2,647 to 4,936 s each on 4 vCPUs (Intel Xeon).", "r²SCAN+rVV10 relaxation in VASP, 6 runs (98 atoms): 313 to 808 s each on 16 vCPUs (AMD EPYC).", "r²SCAN response to a field in VASP, 4 runs (98 atoms): 1,033 to 1,738 s each on 16 vCPUs (AMD EPYC).", "r²SCAN+rVV10 force constants in VASP, 4 runs (98 atoms): 424 to 807 s each on 16 vCPUs (AMD EPYC).", "r²SCAN+rVV10 elastic constants in VASP, 5 runs (98 atoms): 650 to 1,011 s each on 16 vCPUs (AMD EPYC).", "HSE06 levels in VASP, 4 runs (98 atoms): 122 to 151 s each on 16 vCPUs (AMD EPYC).", "r²SCAN optical spectrum in VASP, 4 runs (98 atoms): 543 to 679 s each on 16 vCPUs (AMD EPYC, Intel Xeon).", "r²SCAN+rVV10 elastic constants in VASP, with no result: 986 s on 16 vCPUs (AMD EPYC).", "r²SCAN response to a field in VASP (again, by damped steps, as the Born charges had missed their sum rule) (98 atoms): 1,427 s on 16 vCPUs (Intel Xeon)."]}